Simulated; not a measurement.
{"formula": "Sr2NiGe", "space_group": "R3m", "property": "electric field gradients and quadrupole couplings", "method": {"name": "r²SCAN+rVV10", "program": "our DFT code", "known_error": "In our tests on 74 crystals, 83 quadrupole couplings of various elements lay typically 10% from the measured ones, and within 25% four times in five, though small ones can be far off."}, "notes": ["The gradients are for atoms at rest. Vzz is the tensor's principal value of largest size. A coupling is the size of eQVzz/h, for the isotope's tabulated quadrupole moment Q (Stone, IAEA, INDC(NDS)-0833, 2021). A site's number counts its element's sites in the structure's order.", "The gradient at Ni is less sure than the known error says. In our repeats of gradients over 0.3 × 10²¹ V/m² that passed our other checks, our DFT code's and VASP's sizes differed by over a quarter at 17 of 48 sites of Ni and 12 of 44 of Ir, against 4% of all others."], "caution": "Some of these results are doubtful; see the notes after them.", "values": {"sites": {"Sr1": {"Vzz_1e21_V_per_m2": -1.67, "asymmetry": 0.0, "isotope": "87Sr", "quadrupole_coupling_size_MHz": 12.3, "highest_NQR_line_MHz": 2.05}, "Sr2": {"Vzz_1e21_V_per_m2": -1.56, "asymmetry": 0.0, "isotope": "87Sr", "quadrupole_coupling_size_MHz": 11.5, "highest_NQR_line_MHz": 1.92}, "Ni": {"Vzz_1e21_V_per_m2": 3.51, "asymmetry": 0.0, "isotope": "61Ni", "quadrupole_coupling_size_MHz": 13.8, "highest_NQR_line_MHz": 6.88}, "Ge": {"Vzz_1e21_V_per_m2": 3.96, "asymmetry": 0.0, "Vzz_axis": "along c", "isotope": "73Ge", "quadrupole_coupling_size_MHz": 18.7, "highest_NQR_line_MHz": 3.12}}}, "structure": {"cell": {"a": 4.198, "c": 24.431}, "sites": [["Sr", "3a", 0, 0, 0], ["Sr", "3a", 0, 0, 0.1671], ["Ni", "3a", 0, 0, 0.4168], ["Ge", "3a", 0, 0, 0.7502]], "relaxed_in": "r²SCAN+rVV10", "starting_structure": "a calculated one from the Alexandria database"}, "ground_state": {"method": "r²SCAN+rVV10", "program": "our DFT code", "energy_above_hull_meV_per_atom": 90, "magnetic_order": "none"}, "notes_on_the_results": {"notes": ["By Löwdin's projections, Ge's p orbital along the axis of Vzz holds 1.16 electrons, and the two across it 1.08 each on average. These counts move charge from anions to cations, so they compare only between sites with like neighbours, and to about 0.03 electron. In our tests an imbalance of under 0.2 electron followed the gradient poorly.", "At Sr1, Sr2 and Ni, a coarser mesh of k-points may change the gradient by up to a quarter, or by 0.04 × 10²¹ V/m² where it is small."]}, "run_times": {"this_property": ["Our DFT code, r²SCAN+rVV10 single point with electric field gradients, 2 runs (4 atoms): 15 s (3,200 k-points) and 34 s (10,584 k-points) on 16 vCPUs (AMD EPYC).", "Our DFT code, r²SCAN+rVV10 single point (4 atoms, 2,048 k-points): 45 s on 4 vCPUs (AMD EPYC).", "Together these used 16 vCPU-minutes."]}}